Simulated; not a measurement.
{"formula": "SrAl2O4", "space_group": "P2_1", "property": "relaxed structure and ground state", "method": {"name": "BLYP", "program": "dft", "in_general": "The crystal is relaxed with density functional theory in a plane-wave PAW code, using BLYP, a GGA functional, with spin. DFT starts from a learned potential's guess (PET-MAD or PET-OMat) where that lies near the starting structure, and from the starting structure too where the guess goes far. A few collinear magnetic orders are tried wherever a moment survives, and the relaxation keeps the starting symmetry unless such an order lowers it. All this is at 0 K, for perfectly ordered crystals, without zero-point energy, spin–orbit coupling, a Hubbard U or long-range dispersion forces."}, "structure": {"cell": {"a": 5.245, "b": 8.999, "c": 8.621, "beta": 93.54}, "sites": [["Sr", "2a", 0.2036, 0, 0.0232], ["Sr", "2a", 0.2574, 0.9939, 0.4813], ["Al", "2a", 0.209, 0.322, 0.3177], ["Al", "2a", 0.2185, 0.3205, 0.7063], ["Al", "2a", 0.2769, 0.6519, 0.2004], ["Al", "2a", 0.2815, 0.6581, 0.8117], ["O", "2a", 0.0576, 0.1901, 0.8187], ["O", "2a", 0.0822, 0.8183, 0.8008], ["O", "2a", 0.0999, 0.5028, 0.7386], ["O", "2a", 0.1232, 0.2788, 0.5094], ["O", "2a", 0.3572, 0.4986, 0.3225], ["O", "2a", 0.3562, 0.6078, 0.0087], ["O", "2a", 0.4203, 0.1764, 0.2711], ["O", "2a", 0.4423, 0.8169, 0.2638]], "relaxed_in": "BLYP", "starting_structure": "a measured one from the Crystallography Open Database", "before_relaxation": {"space_group": "P2_1", "cell": {"a": 5.163, "b": 8.816, "c": 8.447, "beta": 93.42}, "sites": [["Sr", "2a", 0.202, 0, 0.0292], ["Sr", "2a", 0.2507, 0.9929, 0.4905], ["Al", "2a", 0.2025, 0.3222, 0.3191], ["Al", "2a", 0.2236, 0.3244, 0.7087], ["Al", "2a", 0.2713, 0.6535, 0.2003], ["Al", "2a", 0.2842, 0.6615, 0.8105], ["O", "2a", 0.064, 0.1959, 0.826], ["O", "2a", 0.094, 0.8239, 0.794], ["O", "2a", 0.102, 0.5089, 0.735], ["O", "2a", 0.124, 0.2739, 0.513], ["O", "2a", 0.345, 0.4999, 0.327], ["O", "2a", 0.349, 0.6049, 0.01], ["O", "2a", 0.411, 0.1769, 0.264], ["O", "2a", 0.436, 0.8189, 0.265]]}}, "values": {"volume_Å3_per_atom": 14.51, "density_g_per_cm3": 3.36, "formation_energy_eV_per_atom": -3.298, "band_gap_eV": 4.16, "least_direct_gap_eV": 4.26, "magnetic_order": "none"}, "measured": ["Measured at an unlisted temperature: a = 5.163 Å, b = 8.816 Å, c = 8.447 Å and β = 93.42° (Zeitschrift für anorganische und allgemeine Chemie, 1981; COD 2002284). The relaxed volume is 5.8% larger. In the measured cell, the relaxed fractional coordinates put every atom within 0.10 Å of its measured place."], "notes_on_the_results": {"notes": ["Relaxed SrAl₂O₄: space group P2_1, 28 atoms in the primitive cell, 14.51 Å³ per atom, 3.36 g/cm³", "Neighbours: Sr1 has 7 O at 2.54 to 3.09 Å [1 more O at 3.43 Å]. Sr2 has 7 O (6 at 2.55 to 2.79 and 1 at 3.35 Å) and 2 Al at 3.28 Å [1 more O at 3.61 Å]. Al1, Al2, Al3 and Al4 have 4 O at 1.77 to 1.79 Å [AlO₄ tetrahedron, angles 103 to 116°]. O1 and O5 have 2 Al at 1.77 to 1.79 Å (125 to 127° apart) and 1 Sr at 2.54 to 2.55 Å. O2 and O6 have 2 Al at 1.77 to 1.78 Å (122 to 142° apart) and 2 Sr (1 at 2.54 to 2.57 and 1 at 3.09 to 3.35 Å). O3, O4, O7 and O8 have 2 Al at 1.77 to 1.79 Å (121 to 140° apart) and 2 Sr at 2.58 to 2.87 Å. The shortest Al–Al distance is 3.11 Å and Sr–Sr 3.94 Å.", "Formation energy: −3.298 eV per atom, from fcc Sr (space group Fm-3m), fcc Al (space group Fm-3m) and O₂ molecules.", "Magnetism: no moments survive from a start with parallel spins.", "Band gap (BLYP): 4.16 eV, indirect, from the zone-boundary point k = (0.5, 0, 0) to Γ. The least direct gap is 4.26 eV, at Γ. Here k is in the reciprocal axes of the conventional cell."]}, "run_times": {"this_calculation": ["The learned potential PET-MAD, first guess at the structure, which DFT may not use (28 atoms): 14 s on 4 vCPUs (Intel Xeon).", "BLYP single point (28 atoms, 24 k-points, spin-polarised): 16 s on 4 vCPUs (AMD EPYC).", "BLYP single point (28 atoms, 108 k-points): 26 s on 16 vCPUs (Intel Xeon).", "BLYP relaxation (28 atoms, 24 k-points, 6 steps): 10 s on 16 vCPUs (AMD EPYC).", "BLYP single point with band energies (28 atoms, 24 k-points, bands at 66 k-points): 12 s on 16 vCPUs (AMD EPYC).", "BLYP single point with band energies, 2 runs (28 atoms, 24 k-points): 16 s (bands at 10 k-points) and 19 s (bands at 20 k-points) on 4 vCPUs (AMD EPYC).", "Together these used 17 vCPU-minutes."]}}